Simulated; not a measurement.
{"formula": "K4AsBr", "space_group": "I4_1/amd", "property": "spin–orbit splittings at the band edges", "method": {"name": "r²SCAN with spin–orbit coupling", "program": "dft", "known_error": "In our tests on 11 semiconductors with no atom heavier than tellurium, r²SCAN's split-off energies were typically 5% under the measured ones (in Carrier and Wei, arXiv:cond-mat/0403409), while its gaps are usually too narrow, and its spin splittings have had only one test against measurement (Sakano et al., arXiv:1205.3005)."}, "notes": ["The bands, and so the gap, were made self-consistent with spin–orbit coupling, with no atom moved.", "The crystal has an inversion, which with time reversal keeps every level twofold, so no band's spins are split.", "Coordinates of k are in the reciprocal axes of the conventional cell."], "caution": "The crystal's structure or ground state is in some doubt; see the notes after the results.", "values": {"r²SCAN_gap_without_the_coupling_eV": 0.47, "r²SCAN_gap_with_the_coupling_eV": 0.46, "valence_top_at": "near k = (0.05, 0, 0.99)", "conduction_bottom_at": "Γ", "valence_spin_splitting_meV": 0, "valence_spin_splitting_coefficient_α_eV_Å": 0, "conduction_spin_splitting_meV": 0, "conduction_spin_splitting_coefficient_α_eV_Å": 0}, "structure": {"origin_choice": 2, "cell": {"a": 7.785, "c": 15.768}, "sites": [["K", "16f", 0.2329, 0, 0], ["As", "4a", 0, 0.75, 0.125], ["Br", "4b", 0, 0.25, 0.375]], "relaxed_in": "r²SCAN+rVV10", "starting_structure": "a calculated one from the Alexandria database"}, "ground_state": {"method": "r²SCAN+rVV10", "program": "dft", "energy_above_hull_meV_per_atom": 34, "magnetic_order": "none"}, "notes_on_the_results": {"notes": ["Without the coupling, neither edge is a threefold level that lies clear of the other bands, so no split-off energy is given.", "The remaining notes are on the crystal's structure and ground state.", "In r²SCAN+rVV10, a gap as narrow as this crystal's is often half the real one, or less."]}, "run_times": {"this_property": ["r²SCAN single point, 2 runs (12 atoms): 5 s (16 k-points) and 9 s (75 k-points) on 4 vCPUs (Intel Xeon).", "r²SCAN single point with band energies (12 atoms, 75 k-points, bands at 50 k-points): 20 s on 16 vCPUs (Intel Xeon).", "r²SCAN single point with band energies (12 atoms, 75 k-points, bands at 13 k-points): 15 s on 4 vCPUs (Intel Xeon).", "r²SCAN+SOC single point with band energies (12 atoms, 32 k-points, with a search for the band edges over many further k-points): 14 s on 16 vCPUs (Intel Xeon).", "Together these used 11 vCPU-minutes."]}}